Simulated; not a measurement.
{"formula": "Rh2CoSb", "space_group": "I4/mmm", "property": "band gap", "method": {"name": "HSE06, without phonons or spin–orbit coupling", "program": "dft", "known_error": "In our tests HSE06 closed several narrow gaps, of up to 0.3 eV, and an optical one of 0.75 eV. A zero can also be false where the real crystal has a lower symmetry."}, "notes": ["The run keeps the crystal's symmetry, so it could miss a gap that needs orbitals or charges to order.", "The remaining notes are on the crystal's structure and ground state.", "r²SCAN puts the magnetic metals Cr, Fe and Co too low in energy beside many of their compounds, so one that has been made can seem unstable, most of all where that element is among its competing phases.", "r²SCAN can give a metal moments that are too large, or that the real one lacks, and can choose the wrong order."], "values": {"band_gap_eV": 0.0}, "structure": {"cell": {"a": 4.026, "c": 7.189}, "sites": [["Rh", "4d", 0, 0.5, 0.25], ["Co", "2a", 0, 0, 0], ["Sb", "2b", 0, 0, 0.5]], "relaxed_in": "r²SCAN", "starting_structure": "a calculated one from the Materials Cloud three-dimensional crystals database, as copied in the data set Massive Atomic Diversity"}, "ground_state": {"method": "r²SCAN", "program": "dft", "energy_above_hull_meV_per_atom": 37, "band_gap_eV": 0.0, "band_gap_with_spin_orbit_eV": 0.0, "magnetic_order": "ferromagnetic"}, "notes_on_the_results": {"notes": ["Neither spin has a gap at the Fermi level in HSE06."]}, "run_times": {"this_property": ["HSE06 single point with band energies (4 atoms, 245 k-points, bands at 6 k-points, spin-polarised): 62 s on 16 vCPUs (AMD EPYC).", "HSE06 single point (4 atoms, 245 k-points, spin-polarised): 18 s on 16 vCPUs (AMD EPYC).", "Together these used 21 vCPU-minutes."]}}